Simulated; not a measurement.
{"formula": "BaTiO3", "space_group": "Amm2", "property": "electric field gradients and quadrupole couplings", "method": {"name": "r²SCAN", "program": "dft", "known_error": "In our tests on 74 crystals, 83 quadrupole couplings of various elements lay typically 10% from the measured ones, and within 25% four times in five, though small ones can be far off."}, "notes": ["The gradients are for atoms at rest. Vzz is the tensor's principal value of largest size. A coupling is the size of eQVzz/h, for the isotope's tabulated quadrupole moment Q (Stone, IAEA, INDC(NDS)-0833, 2021). A site's number counts its element's sites in the structure's order.", "The remaining notes are on the crystal's structure and ground state.", "The gap in r²SCAN is typically 20 to 30% too narrow, by our tests."], "structure": {"cell": {"a": 3.963, "b": 5.716, "c": 5.749}, "sites": [["Ba", "2a", 0, 0, 0], ["Ti", "2b", 0.5, 0, 0.4844], ["O", "2a", 0, 0, 0.5181], ["O", "4e", 0.5, 0.243, 0.2713]], "relaxed_in": "r²SCAN", "starting_structure": "a measured one from the Crystallography Open Database"}, "values": {"sites": {"Ba": {"Vzz_1e21_V_per_m2": 0.78, "asymmetry": 0.67, "isotope": "137Ba", "quadrupole_coupling_size_MHz": 4.44, "highest_NQR_line_MHz": 2.38}, "Ti": {"Vzz_1e21_V_per_m2": 1.51, "asymmetry": 0.66, "Vzz_axis": "along c", "isotope": "49Ti", "quadrupole_coupling_size_MHz": 9.01, "highest_NQR_line_MHz": 1.84}, "O1": {"Vzz_1e21_V_per_m2": 3.03, "asymmetry": 0.03, "isotope": "17O", "quadrupole_coupling_size_MHz": 1.87, "highest_NQR_line_MHz": 0.562}, "O2": {"Vzz_1e21_V_per_m2": 2.26, "asymmetry": 0.14, "isotope": "17O", "quadrupole_coupling_size_MHz": 1.4, "highest_NQR_line_MHz": 0.418}}}, "measured": ["Measured on BaTiO3 (P4mm): quadrupole coupling 2.8 MHz (for Ba, for ¹³⁷Ba, at room temperature)."], "ground_state": {"method": "r²SCAN", "program": "dft", "energy_above_hull_meV_per_atom": 0, "magnetic_order": "none"}, "run_times": {"this_property": ["r²SCAN single point with electric field gradients (5 atoms, 600 k-points): 5 s on 4 vCPUs (AMD EPYC)."]}}